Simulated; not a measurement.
{"formula": "ScAg4", "space_group": "I4/m", "property": "orbital make-up of the electronic states", "method": {"name": "r²SCAN, with Löwdin's projections of the states", "program": "our DFT code", "known_error": "In our tests on 61 crystals, our DFT code and VASP agreed within 0.05 eV on a centre and 1 point on a share nine times in ten, but another choice of orbitals often changes a share by 10 to 60% of itself, and typically moves a centre by 0.1 eV, or by 0.3 for an early metal's d and 0.7 for a metal's p."}, "notes": ["Our DFT code projects the states on free atoms' orbitals, made orthogonal by Löwdin's method, and our own script averages over energy, so counts and shares are approximate.", "A shell's centre is the mean energy of the middle 80% of its filled states, over all its element's atoms, and its marks are the means around their 10% and 90% points. Its count includes its share of the bonds, so a formally empty shell has one too.", "Energies are from the Fermi level, and states are counted down to −12 eV, or −17 for Sc 3d. A shell may have gaps between its marks, so its centre is a mean and needn't be a level. Weight in a distant band can pull a mark far out, and the centre too.", "Densities of states are of both spins, and are converged to about 5%, except beside narrow peaks and in dips. Those at the Fermi level are averaged over about 0.1 eV, so beside a steep edge they take in its tail.", "The d shell of Sc is wide enough to take in part of the neighbours' states, so its weight in the filled states and at the Fermi level can be too high."], "caution": "Some of these results are doubtful; see the notes after them.", "structure": {"cell": {"a": 6.603, "c": 4.071}, "sites": [["Sc", "2a", 0, 0, 0], ["Ag", "8h", 0.1997, 0.4003, 0]], "relaxed_in": "r²SCAN", "starting_structure": "a measured one from the Crystallography Open Database"}, "values": {"filled_shells": {"Sc 3d": {"electrons_per_atom": 1.9, "centre_eV": -2.08, "lower_mark_eV": -5.9, "upper_mark_eV": -0.2}, "Ag 4d": {"electrons_per_atom": 9.8, "centre_eV": -5.07, "lower_mark_eV": -6.2, "upper_mark_eV": -3.9}}, "states_at_the_fermi_level_per_eV_per_atom": 0.36, "mean_states_per_eV_per_atom_in_ranges_from_the_fermi_level": {"−1.5 to 0 eV": 0.37, "−0.3 to 0 eV": 0.4, "0 to 0.3 eV": 0.29, "0 to 1.5 eV": 0.51}, "shares_at_the_fermi_level_percent": {"Sc 3d": 52, "Ag 4d": 7, "the rest": 41}, "states_at_the_fermi_level_per_eV_per_atom_of_its_element": {"Sc 3d": 0.94, "Ag 4d": 0.032}}, "ground_state": {"method": "r²SCAN", "program": "our DFT code", "energy_above_hull_meV_per_atom": 0, "magnetic_order": "none"}, "notes_on_the_results": {"notes": ["Within 1.5 eV of the Fermi level the density of states, per eV and atom and averaged over about 0.1 eV, is highest (1.12) at +1.30 eV. Within 1.5 eV of the Fermi level it is lowest (0.19) at +0.60 eV.", "The rest of the states lies in shells that aren't named, such as most elements' outer s, or in no orbital, as between the atoms. At the Fermi level it is so large that the named shells are a poor description. Most metals' empty p shells aren't projected on, so their neighbours' counts and shares take in part of that weight."]}, "run_times": {"this_property": ["Our DFT code, r²SCAN single point with density of states (5 atoms, 10×10×10 k-mesh, 19×19×19 k-mesh for the density of states): 16 s on 16 vCPUs (AMD EPYC)."]}}